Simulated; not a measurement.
{"formula": "K2Zr(BO3)2", "space_group": "R-3m", "property": "point defect", "of": {"defect": "B vacancy"}, "method": {"name": "HSE06 supercell at one k-point, with the atoms held where r²SCAN left them after a search in PBEsol, and corrected for its size", "program": "VASP 6.6.1, with our DFT code for the band gap and the permittivities, and pydefect 0.10.1 for the correction", "known_error": "This sort of defect wasn't checked systematically, but donors' levels deeper than 0.1 eV were 0.3 eV from measured ones on average, and anion vacancies' 0.5 eV; it binds localised holes less deeply than our study in r²SCAN, by up to 2 eV in the widest gaps."}, "notes": ["Charges from +3 to −3 were calculated, in a supercell of 66 atoms whose images lie 10.0 Å apart. There, at one mean-value k-point, away from Γ, VASP relaxed 37 defect structures with PBEsol, and then, with r²SCAN, the best at each charge that the defect held. A relaxation stops, often at its first step in the second functional, once it is predicted to gain under 4 meV more in the first or 8 meV in the second, and that gain is counted. One that runs out of steps may have up to 50 meV left. The size correction (after Kumagai and Oba) uses a static permittivity of 7.7 to 9.7 by axis.", "At a charge of −1 or above, the vacancy's holes can bond the anions around it in many ways. So further starting structures brought those anions together, or moved one towards the empty site. The most promising new structures, if any, were also relaxed in r²SCAN, and count where it finds them clearly lower. A still lower one isn't ruled out.", "Only the nearest neighbours are listed, so longer bonds may be left out.", "The remaining notes are on the crystal's structure and ground state.", "The gap in r²SCAN is typically 20 to 30% too narrow, by our tests."], "caution": "Some of these results are doubtful; see the notes after them.", "values": {"host_band_gap_eV": 5.3, "stable_charges": [2, 1, -1, -3], "transition_levels": [{"charges": "+2/+1", "above_valence_band_eV": 0.52, "below_conduction_band_eV": 4.78}, {"charges": "+1/-1", "above_valence_band_eV": 2.03, "below_conduction_band_eV": 3.27}, {"charges": "-1/-3", "above_valence_band_eV": 2.56, "below_conduction_band_eV": 2.74}]}, "structure": {"cell": {"a": 5.297, "c": 17.456}, "sites": [["K", "6c", 0, 0, 0.21], ["Zr", "3a", 0, 0, 0], ["B", "6c", 0, 0, 0.404], ["O", "18h", 0.15, 0.85, 0.5955]], "relaxed_in": "r²SCAN", "starting_structure": "a measured one from the Crystallography Open Database"}, "ground_state": {"method": "r²SCAN", "program": "our DFT code", "energy_above_hull_meV_per_atom": 0, "magnetic_order": "none"}, "notes_on_the_results": {"notes": ["VASP then ran HSE06 on seven of the defect's structures and on the perfect cell, with the atoms held. Those are the states that were stable in r²SCAN or might become so, and the hybrid hasn't tested any other charge. The valence-band top is the perfect cell's highest level, moved by r²SCAN's step from its k-point to the true top, and the gap of 5.3 eV is HSE06's by our DFT code.", "As the Fermi level rises through the gap, the defect's charge goes from +2 to +1, then −1, then −3. (+2/+1) lies 0.52 eV above the valence-band top and 4.78 eV below the conduction-band bottom. (+1/−1) lies 2.03 eV above the valence-band top and 3.27 eV below the conduction-band bottom. It takes more than one electron at once (negative U), and there the charge 0 lies 0.19 eV higher. (−1/−3) lies 2.56 eV above the valence-band top and 2.74 eV below the conduction-band bottom. It takes more than one electron at once (negative U), and there the charge −2 lies 0.26 eV higher.", "Counting from the valence-band top, the study from r²SCAN's energies, in the same gap, has (+2/+1) at 0.56 eV; (+1/−1) at 1.91 eV; (−1/−2) unsettled at 2.38 eV; (−2/−3) at 2.63 eV. That study's energy at a charge of −2 isn't plain r²SCAN's, whose self-interaction tends to spread a carrier. The trapped hole's energy is taken from its orbital, as calculated in the same structure without that carrier.", "At a charge of −3, its 3 nearest O (at first 1.38 Å away) move about 0.35 Å outwards. At a charge of −1, its 3 nearest O (at first 1.38 Å away) move by up to 0.4 Å outwards and 0.1 Å inwards, and two O have formed a bond of 1.43 Å. At a charge of +1, one O atom nearby moves 1.5 Å, into the empty site, and then has 2 O at 1.45 Å. At a charge of +2, with one unpaired electron and 96% of the atoms' spin on three O, one O atom nearby moves 1.6 Å, into the empty site, and then has 2 O at 1.36 Å.", "At a charge of +2, HSE06 leaves a force of 1.4 eV/Å, net of any in the perfect cell, on an atom, so that state might gain up to some tenths of an eV by relaxing. With self-interaction taken out, the study in r²SCAN traps a hole 2.63 eV from the valence-band top, at a charge of −2. Methods can differ by half an eV or more on such a carrier, even on one structure.", "In the study in r²SCAN, the last hole at a charge of +2 is bound hardly more deeply, if at all, than one that traps itself in the perfect crystal, which gains 0.45 eV with its self-interaction avoided. So it may belong or pass to the host, and that charge may not be stable. HSE06 often makes so wide a gap too narrow, by a few tenths of an eV or, in the widest, by over 2 eV, so levels may lie further from one edge or both than is given, and one just inside the true gap may be missed."]}, "run_times": {"this_property": ["Our DFT code, r²SCAN single point (11 atoms, 108 k-points): 6 s on 4 vCPUs (Intel Xeon).", "Our DFT code, HSE06 single point with band energies (11 atoms, 50 k-points, bands at 1 k-point): 9 s on 16 vCPUs (AMD EPYC).", "Our DFT code, r²SCAN single point with band energies (11 atoms, 196 k-points, bands at 4 k-points): 6 s on 4 vCPUs (Intel Xeon).", "Our DFT code, r²SCAN DFPT Γ-point phonons, permittivity and Born charges with their ground state (11 atoms, 108 k-points, further k-points of its own for the field's response): 14 s on 16 vCPUs (Intel Xeon).", "pydefect, finite-size charge corrections, 52 runs: 2 to 5 s each on 4 vCPUs, summing to 2.2 min.", "Its runs, timed or not, include those on the perfect crystal, and the semilocal search for the defect's structures."]}}